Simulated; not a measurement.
{"formula": "AgPtAsS2", "space_group": "Cmc2_1", "property": "piezoelectric response", "method": {"name": "r²SCAN, from the Berry phases and stresses of strained cells, the Born charges and the vibrations at Γ, at 0 K", "program": "dft", "known_error": "In our tests of r²SCAN on three crystals like wurtzite, d₃₃ was 2 to 20% from the measured one, and a soft crystal's coefficients, or those whose electrons' and atoms' parts largely cancel, can be much further off."}, "notes": ["The coefficients are the independent ones of one domain, in Voigt's notation, with x along a and y in the plane of a and b. e is for a held strain, and d for a free crystal. Both change sign in the inverted crystal.", "The values leave out spin–orbit coupling.", "The remaining notes are on the crystal's structure and ground state.", "r²SCAN puts Cu's and Ag's filled d levels too high, so such a compound's gap is typically 0.6 to 1.1 eV too narrow, and can close."], "caution": "Some of these results are doubtful; see the notes after them.", "structure": {"cell": {"a": 3.789, "b": 17.255, "c": 5.93}, "sites": [["Ag", "4a", 0, 0.0373, 0], ["Pt", "4a", 0, 0.316, 0.0099], ["As", "4a", 0, 0.2676, 0.4019], ["S", "4a", 0, 0.0989, 0.6107], ["S", "4a", 0, 0.3695, 0.6374]], "relaxed_in": "r²SCAN", "starting_structure": "a calculated one, made by putting other elements into a structure from the Materials Project or the Crystallography Open Database and relaxing it with the learned potential PET-OMat"}, "values": {"largest_longitudinal_e_C_per_m2": 0.52, "largest_longitudinal_d_pC_per_N": null, "largest_shear_d_pC_per_N": null, "size_of_hydrostatic_d_pC_per_N": 0.1, "largest_longitudinal_g_mV_m_per_N": null, "largest_thickness_coupling_k2_percent": 0.7, "largest_shear_thickness_coupling_k2_percent": null, "largest_clamped_film_e31f_C_per_m2": null, "largest_harvesting_figure_GPa": null, "e_C_per_m2": {"e15": 0.24, "e24": 0.24, "e31": 0.38, "e32": -0.03, "e33": -0.52}, "d_pC_per_N": null, "elastic_constants_GPa": {"C11": 151, "C12": 85.1, "C13": 54.5, "C22": 153, "C23": 67.1, "C33": 206, "C44": 1.3, "C55": 37.3, "C66": 28.1}}, "ground_state": {"method": "r²SCAN", "program": "dft", "energy_above_hull_meV_per_atom": 0, "magnetic_order": "none"}, "notes_on_the_results": {"notes": ["Strain coefficients, for a free crystal, as calculated but too unsure to count: d₁₅ = 6.4, d₂₄ = 186, d₃₁ = 4.4, d₃₂ = −1.2 and d₃₃ = −3.3 pC/N.", "The longitudinal e is largest in size along c, at −0.52 C/m². Of that, +0.22 comes from the electrons with the atoms held, and −0.74 from the atoms' shifts.", "A plate's most nearly longitudinal thickness vibration has a coupling k² of up to 0.7%, with the plate's normal along c. Along it, the static permittivity with the cell held is 19.9, and the stiffness against stretching is 206 GPa. A shear thickness vibration's k² is too unsure to count as a result, since a small error in the forces would change it by more than a quarter.", "A clamped film's transverse coefficient e₃₁,f is too unsure to count as a result, since a small error in the forces would change it by more than a quarter.", "The strain coefficients d are too unsure to count one by one, since together they would change by more than a quarter with C₁₁, C₂₂, … C₆₆ each 1 GPa stiffer and the vibrations stiffer by their likely error. Most of that change comes from the elastic constants. So stiffened, the largest longitudinal d would be 14.6 pC/N, a plate's largest voltage coefficient g would be 91.6 mV m/N and the largest shear coefficient would be 40.6 pC/N. The hydrostatic coefficient, which is the polarisation that an equal pressure on all sides gives, is less sensitive, and is 0.1 pC/N in size. For a field along the polar axis, in whichever sense gives the larger result, the least of the three principal strain coefficients is −3.3 pC/N.", "Those oversensitive figures came out as follows: the shear k² 24.2%, e₃₁,f 1.44 C/m², e₃₁,f²/ε 12.8 GPa, the largest longitudinal d 70.7 pC/N, a plate's largest g 383.0 mV m/N and the largest shear coefficient 186.5 pC/N."]}, "run_times": {"this_property": ["r²SCAN DFPT Γ-point phonons, permittivity and Born charges with their ground state (10 atoms, 240 k-points, 675-point k-mesh for the density and further k-points of its own for the field's response): 5.7 min on 16 vCPUs (Intel Xeon).", "r²SCAN single point with Berry-phase polarisation, 7 runs (10 atoms, 1,152 k-points): 29 s to 2.0 min each on 16 vCPUs, summing to 7.4 min.", "Together these used 3.5 vCPU-hours."]}}